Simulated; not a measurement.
{"formula": "HfNiPd", "space_group": "I4mm", "property": "orbital make-up of the electronic states", "method": {"name": "r²SCAN, with Löwdin's projections of the states", "program": "our DFT code", "known_error": "In our tests on 61 crystals, our DFT code and VASP agreed within 0.05 eV on a centre and 1 point on a share nine times in ten, but another choice of orbitals often changes a share by 10 to 60% of itself, and typically moves a centre by 0.1 eV, or by 0.3 for an early metal's d and 0.7 for a metal's p."}, "notes": ["Our DFT code projects the states on free atoms' orbitals, made orthogonal by Löwdin's method, and our own script averages over energy, so counts and shares are approximate.", "A shell's centre is the mean energy of the middle 80% of its filled states, over all its element's atoms, and its marks are the means around their 10% and 90% points. Its count includes its share of the bonds, so a formally empty shell has one too.", "Energies are from the Fermi level, and states are counted down to −12 eV, or −17 for Hf 5d. A shell may have gaps between its marks, so its centre is a mean and needn't be a level. Weight in a distant band can pull a mark far out, and the centre too.", "Densities of states are of both spins, and are converged to about 5%, except beside narrow peaks and in dips. Those at the Fermi level are averaged over about 0.1 eV, so beside a steep edge they take in its tail.", "The rest of the states lies in shells that aren't named, such as most elements' outer s, or in no orbital, as between the atoms. Most metals' empty p shells aren't projected on, so their neighbours' counts and shares take in part of that weight.", "These states are calculated without spin–orbit coupling, which would split Hf 5d."], "structure": {"cell": {"a": 3.292, "c": 8.521}, "sites": [["Hf", "2a", 0, 0, 0], ["Ni", "2a", 0, 0, 0.3484], ["Pd", "2a", 0, 0, 0.6751]], "relaxed_in": "r²SCAN", "starting_structure": "a calculated one from the Alexandria database"}, "values": {"filled_shells": {"Hf 5d": {"electrons_per_atom": 3.0, "centre_eV": -2.54, "lower_mark_eV": -4.7, "upper_mark_eV": -0.4}, "Ni 3d": {"electrons_per_atom": 8.9, "centre_eV": -1.46, "lower_mark_eV": -3.0, "upper_mark_eV": -0.7}, "Pd 4d": {"electrons_per_atom": 9.2, "centre_eV": -3.42, "lower_mark_eV": -4.6, "upper_mark_eV": -1.3}}, "states_at_the_fermi_level_per_eV_per_atom": 0.68, "mean_states_per_eV_per_atom_in_ranges_from_the_fermi_level": {"−1.5 to 0 eV": 1.66, "−0.3 to 0 eV": 0.77, "0 to 0.3 eV": 0.5, "0 to 1.5 eV": 0.36}, "shares_at_the_fermi_level_percent": {"Hf 5d": 41, "Ni 3d": 24, "Pd 4d": 9, "the rest": 26}, "states_at_the_fermi_level_per_eV_per_atom_of_its_element": {"Hf 5d": 0.83, "Ni 3d": 0.49, "Pd 4d": 0.19}}, "ground_state": {"method": "r²SCAN", "program": "our DFT code", "energy_above_hull_meV_per_atom": 100, "magnetic_order": "none"}, "notes_on_the_results": {"notes": ["Within 1.5 eV of the Fermi level the density of states, per eV and atom and averaged over about 0.1 eV, is highest (3.09) at −1.05 eV. It stays above half of that from −2.03 to −0.63 eV, which reaches beyond those 1.5 eV. Within 1.5 eV of the Fermi level it is lowest (0.28) at +1.25 eV."]}, "run_times": {"this_property": ["Our DFT code, r²SCAN single point with density of states (3 atoms, 12×12×12 k-mesh, 21×21×21 k-mesh for the density of states): 68 s on 4 vCPUs (Intel Xeon)."]}}